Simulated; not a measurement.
{"formula": "Sr6Mn2RuO12", "space_group": "C2/m", "property": "relaxed structure and formation energy", "method": {"name": "r²SCAN+U (U = 1.7 eV on Mn)", "program": "dft", "known_error": "On oxides and halides with a U in our tests, it missed measured formation enthalpies by 0.03 eV per atom and volumes by 1% on average. Its competing phases and elements may have used any of our builds. Put on one zero, their energies agreed within 0.13 meV per atom in nine of ten, but about one magnetic run in fifty ended in another state."}, "notes": ["A learned potential took the relaxation's first steps, and DFT finished it. No distortion of lower symmetry was looked for, except any that an order of spins or orbitals brings, so the crystal may be unstable against one.", "The hull is built from a list of measured and predicted phases of these elements, in the same method. Most of those were relaxed by a learned potential and then loosely by DFT, which in a few left the potential's cell as it was.", "The energies of the metals with a U, and of O₂, F₂ and Cl₂, each have a shift that is fitted to measured formation enthalpies.", "The states at the Fermi level are averaged over about 0.1 eV.", "A label such as Sr1 counts that element's sites, in the structure's order.", "The formation energy is relative to fcc Sr (ferromagnetic in r²SCAN, unlike the real metal; the moments lower that metal by about 8 meV per Sr atom), Mn's fitted energy, hcp Ru and O₂'s fitted energy.", "Our list of phases has no other structure of this formula, so none was compared.", "The calculation leaves out spin–orbit coupling, which is strong on Ru, and can change or remove the moments, and with them the order and any gap.", "r²SCAN+U can choose the wrong magnetic order, or give one to a crystal that really has none."], "caution": "Some of these results are doubtful; see the notes after them.", "values": {"formation_energy_eV_per_atom": -2.657, "energy_above_hull_meV_per_atom": 0, "band_gap_eV": 0.0, "states_at_fermi_level_per_eV_per_atom": 0.04, "unenhanced_sommerfeld_coefficient_mJ_per_K2_per_mol_of_atoms": 0.09, "density_g_per_cm3": 5.48, "volume_Å3_per_atom": 13.4, "magnetic_order": "ferrimagnetic", "kind_of_order_is_decided_in_this_method": true, "net_moment_μB_per_formula_unit": 4.0, "dimensions_of_bonding": 3, "is_polar": false, "nearest_neighbours_Å": {"Mn–O": 1.92, "Ru–O": 1.93, "Sr–O": 2.46}, "neighbours": {"Sr1, Sr2 and Sr3": "9 O at 2.46 to 2.80 Å", "Mn": "6 O (2 at 1.92, 2 at 1.95 and 2 at 1.98 Å) [MnO₆ octahedron]", "Ru": "6 O (4 at 1.93 and 2 at 1.99 Å) [RuO₆ octahedron]", "O1": "2 Mn at 1.92 Å (180° apart) and 4 Sr (2 at 2.60 and 2 at 2.62 Å)", "O2": "1 Ru at 1.99 Å and 5 Sr (1 at 2.47, 2 at 2.75 and 2 at 2.80 Å)", "O3 and O4": "1 Mn at 1.95 Å and 5 Sr at 2.46 to 2.75 Å", "O5": "1 Ru at 1.93 Å, 1 Mn at 1.98 Å (Ru–O–Mn 179°) and 4 Sr (3 at 2.65 and 1 at 2.67 Å)"}, "shortest_distances_of_other_pairs_Å": {"Sr–Mn": 3.21, "Sr–Ru": 3.29, "Sr–Sr": 3.56, "Mn–Mn": 3.85, "Mn–Ru": 3.9}, "lowest_mixture_of_other_formulas": [{"formula": "Sr8Mn3RuO16", "space_group": "I4/mmm", "share_of_atoms": 0.667, "formation_energy_eV_per_atom": -2.673, "structure_is_by_analogy": true}, {"formula": "Sr4MnRuO8", "space_group": "Cmmm", "share_of_atoms": 0.333, "formation_energy_eV_per_atom": -2.603, "structure_is_from": "the Materials Project"}], "energy_above_that_mixture_meV_per_atom": -8}, "structure": {"cell": {"a": 16.482, "b": 5.49, "c": 6.799, "beta": 113.8}, "sites": [["Sr", "4i", 0.1221, 0, 0.7159], ["Sr", "4i", 0.2176, 0, 0.2885], ["Sr", "4i", 0.4517, 0, 0.7091], ["Mn", "4i", 0.3318, 0, 0.9996], ["Ru", "2a", 0, 0, 0], ["O", "4e", 0.25, 0.25, 0], ["O", "4i", 0.0533, 0, 0.3193], ["O", "4i", 0.2814, 0, 0.6867], ["O", "4i", 0.3857, 0, 0.3135], ["O", "8j", 0.0824, 0.2486, 0]], "relaxed_in": "r²SCAN+U (U = 1.7 eV on Mn)", "before_relaxation": {"source": "a guess, made by putting other elements into another crystal's structure, and relaxing or resizing it with learned potentials", "space_group": "C2/m", "cell": {"a": 16.444, "b": 5.478, "c": 6.77, "beta": 113.84}, "sites": [["Sr", "4i", 0.122, 0, 0.7162], ["Sr", "4i", 0.2178, 0, 0.2889], ["Sr", "4i", 0.4518, 0, 0.7087], ["Mn", "4i", 0.3315, 0, 0.9991], ["Ru", "2a", 0, 0, 0], ["O", "4e", 0.25, 0.25, 0], ["O", "4i", 0.0534, 0, 0.3196], ["O", "4i", 0.2818, 0, 0.6874], ["O", "4i", 0.3854, 0, 0.312], ["O", "8j", 0.0838, 0.2524, 0.0004]]}}, "notes_on_the_results": {"notes": ["Through its 9 O, Sr1 shares faces with 5 Sr, 3 Mn and 1 Ru, edges with 4 Sr, and corners with 8 Sr and 1 Ru. Through its 9 O, Sr2 shares faces with 5 Sr, 3 Mn and 1 Ru, edges with 4 Sr, and corners with 8 Sr and 1 Mn. Through its 9 O, Sr3 shares faces with 5 Sr, 2 Mn and 2 Ru, edges with 4 Sr, and corners with 8 Sr and 1 Mn. Through its 6 O, Mn shares faces with 8 Sr, and corners with 2 Sr, 2 Mn (Mn–O–Mn 180°) and 2 Ru. Through its 6 O, Ru shares faces with 8 Sr, and corners with 2 Sr and 4 Mn.", "The relaxed crystal is itself among the listed phases, one built by analogy with a form of Sr₆RuIr₂O₁₂.", "Occupations of the d shells' natural orbitals, out of 1 for each spin, with U = 1.7 eV on Mn: Mn, majority 0.99 × 3, 0.73, 0.52 and minority 0.27, 0.21, 0.11 × 3.", "The electrons with a U may settle in several states, and this is the lowest that a search found in this cell.", "It has no gap, as the valence and conduction bands overlap, by at least 0.21 eV.", "The crystal comes out as a metal with its U, which suits insulators: a U favours moments, and an order of charges or orbitals that would open a gap can be missed."]}, "run_times": {"relaxation_and_ground_state": ["The learned potential PET-OMat, first guess at the structure, which DFT may not use (21 atoms): 10 s on 4 vCPUs (AMD EPYC).", "r²SCAN+U single point, 4 runs (21 atoms, spin-polarised): from 15 s (24 k-points, light settings) to 29 s (32 k-points) on 4 vCPUs (AMD EPYC), summing to 87 s.", "r²SCAN+U single point, 19 runs (spin-polarised): from 15 s (21 atoms, 120 k-points, light settings) to 2.2 min (42 atoms, 240 k-points) on 16 vCPUs (AMD EPYC), summing to 10 min.", "r²SCAN+U search for the lowest filling of the orbitals, 2 runs (21 atoms, 9 k-points, spin-polarised, light settings): 14 to 26 s each on 4 vCPUs (AMD EPYC).", "r²SCAN+U relaxation, 4 runs (spin-polarised): from 27 s (21 atoms, 144 k-points, 2 steps) to 61 s (42 atoms, 48 k-points, 7 steps) on 16 vCPUs (AMD EPYC), summing to 2.5 min.", "r²SCAN+U single point with band energies, 4 runs (21 atoms, 480 k-points, spin-polarised): from 51 s (bands at 37 k-points) to 88 s (bands at 222 k-points) on 16 vCPUs (AMD EPYC), summing to 4.3 min.", "Together these used 4.7 vCPU-hours."]}}